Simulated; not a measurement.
{"formula": "BaRhPdSn2", "space_group": "P4/nmm", "property": "orbital make-up of the electronic states", "method": {"name": "r²SCAN, with Löwdin's projections of the states", "program": "our DFT code", "known_error": "In our tests on 61 crystals, our DFT code and VASP agreed within 0.05 eV on a centre and 1 point on a share nine times in ten, but another choice of orbitals often changes a share by 10 to 60% of itself, and typically moves a centre by 0.1 eV, or by 0.3 for an early metal's d and 0.7 for a metal's p."}, "notes": ["Our DFT code projects the states on free atoms' orbitals, made orthogonal by Löwdin's method, and our own script averages over energy, so counts and shares are approximate.", "A shell's centre is the mean energy of the middle 80% of its filled states, over all its element's atoms, and its marks are the means around their 10% and 90% points. Its count includes its share of the bonds, so a formally empty shell has one too.", "Energies are from the Fermi level, and states are counted down to −12 eV, or −17 for Ba 5p, Sn 5s and Sn 5p. A shell may have gaps between its marks, so its centre is a mean and needn't be a level. Weight in a distant band can pull a mark far out, and the centre too.", "Densities of states are of both spins, and are converged to about 5%, except beside narrow peaks and in dips. Those at the Fermi level are averaged over about 0.1 eV, so beside a steep edge they take in its tail.", "The rest of the states lies in shells that aren't named, such as most elements' outer s, or in no orbital, as between the atoms. Most metals' empty p shells aren't projected on, so their neighbours' counts and shares take in part of that weight.", "The empty d shell of Ba is projected on for the shares, and not for the counts.", "The d shell of Ba is wide enough to take in part of the neighbours' states, so its weight at the Fermi level can be too high.", "These states are calculated without spin–orbit coupling, which would split Ba 5p and Sn 5p."], "structure": {"origin_choice": 2, "cell": {"a": 4.597, "c": 11.303}, "sites": [["Ba", "2c", 0.25, 0.25, 0.2464], ["Rh", "2a", 0.75, 0.25, 0], ["Pd", "2c", 0.25, 0.25, 0.6327], ["Sn", "2b", 0.75, 0.25, 0.5], ["Sn", "2c", 0.25, 0.25, 0.8828]], "relaxed_in": "r²SCAN", "starting_structure": "a calculated one from the Open Quantum Materials Database"}, "values": {"filled_shells": {"Ba 5p": {"electrons_per_atom": 6.0, "centre_eV": -13.42, "lower_mark_eV": -13.6, "upper_mark_eV": -12.6}, "Rh 4d": {"electrons_per_atom": 8.5, "centre_eV": -2.36, "lower_mark_eV": -3.8, "upper_mark_eV": -1.3}, "Pd 4d": {"electrons_per_atom": 9.4, "centre_eV": -3.1, "lower_mark_eV": -4.2, "upper_mark_eV": -1.8}, "Sn 5s": {"electrons_per_atom": 1.5, "centre_eV": -7.42, "lower_mark_eV": -9.1, "upper_mark_eV": -2.3}, "Sn 5p": {"electrons_per_atom": 2.9, "centre_eV": -2.75, "lower_mark_eV": -5.8, "upper_mark_eV": -0.4}}, "states_at_the_fermi_level_per_eV_per_atom": 0.45, "mean_states_per_eV_per_atom_in_ranges_from_the_fermi_level": {"−1.5 to 0 eV": 0.56, "−0.3 to 0 eV": 0.51, "0 to 0.3 eV": 0.55, "0 to 1.5 eV": 0.5}, "shares_at_the_fermi_level_percent": {"Sn 5p": 42, "Ba 5d": 19, "Rh 4d": 18, "Pd 4d": 10, "Sn 5s": 4, "the rest": 7}, "states_at_the_fermi_level_per_eV_per_atom_of_its_element": {"Ba 5d": 0.43, "Rh 4d": 0.41, "Pd 4d": 0.22, "Sn 5s": 0.046, "Sn 5p": 0.46}}, "ground_state": {"method": "r²SCAN", "program": "our DFT code", "energy_above_hull_meV_per_atom": 2, "magnetic_order": "none"}, "notes_on_the_results": {"notes": ["Within 1.5 eV of the Fermi level the density of states, per eV and atom and averaged over about 0.1 eV, is highest (1.01) at the lower end of that range. Within 1.5 eV of the Fermi level it is lowest (0.37) at +1.45 eV."]}, "run_times": {"this_property": ["Our DFT code, r²SCAN single point with density of states, 2 runs (10 atoms, 256 k-points, 1,176-point k-mesh for the density of states): 23 s each on 16 vCPUs (AMD EPYC).", "Of these, the runs added for the analysis of the shells (methods run: r²SCAN) used 6.1 vCPU-minutes.", "Of these, the runs added for the analysis of the Fermi level (methods run: r²SCAN) used 6.1 vCPU-minutes.", "A calculation may also rest on runs that weren't added for it."]}}